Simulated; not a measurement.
{"formula": "Au5Zn3", "space_group": "Immm", "property": "relaxed structure and formation energy", "method": {"name": "r²SCAN", "program": "dft", "known_error": "On alloys and other crystals with few anions or none in our tests, it missed measured formation enthalpies by 0.05 eV per atom and volumes by 1.5% on average. Its competing phases and elements may have used any of our builds. Put on one zero, their energies agreed within 0.13 meV per atom in nine of ten, but about one magnetic run in fifty ended in another state."}, "notes": ["A learned potential took the relaxation's first steps, and DFT finished it. No distortion of lower symmetry was looked for, except any that an order of spins or orbitals brings, so the crystal may be unstable against one.", "The values with spin–orbit coupling rest on a further run, with no atom moved. All the others leave it out.", "The hull is built from a list of measured and predicted phases of these elements, in the same method. Most of those were relaxed by a learned potential and then loosely by DFT, which in a few left the potential's cell as it was.", "In our tests the cohesive energies of 22 transition metals missed by 0.4 eV per atom on average, and a compound carries its elements' errors in proportion.", "The states at the Fermi level are averaged over about 0.1 eV.", "A label such as Au1 counts that element's sites, in the structure's order.", "The formation energy is relative to fcc Au and hcp Zn."], "values": {"formation_energy_eV_per_atom": -0.172, "energy_above_hull_meV_per_atom": 19, "cohesive_energy_eV_per_atom": 2.86, "band_gap_eV": 0.0, "states_at_fermi_level_per_eV_per_atom": 0.27, "unenhanced_sommerfeld_coefficient_mJ_per_K2_per_mol_of_atoms": 0.64, "density_g_per_cm3": 15.15, "volume_Å3_per_atom": 16.18, "magnetic_order": "none", "formation_energy_with_spin_orbit_eV_per_atom": -0.18, "band_gap_with_spin_orbit_eV": 0.0, "states_at_fermi_level_with_spin_orbit_per_eV_per_atom": 0.28, "dimensions_of_bonding": 3, "is_polar": false, "nearest_neighbours_Å": {"Au–Zn": 2.68}, "neighbours": {"Au1": "8 Zn (4 at 2.78 and 4 at 2.79 Å) and 4 Au at 2.91 Å [cuboctahedron]", "Au2": "4 Zn (2 at 2.68 and 2 at 3.07 Å) and 8 Au (4 at 2.80, 2 at 2.97 and 2 at 2.98 Å) [cuboctahedron]", "Au3": "6 Zn (2 at 2.69 and 4 at 2.79 Å) and 6 Au (2 at 2.91, 2 at 2.97 and 2 at 2.98 Å) [cuboctahedron]", "Zn1": "8 Au (4 at 2.69 and 4 at 2.78 Å) and 4 Zn at 3.00 Å [cuboctahedron]", "Zn2": "10 Au (2 at 2.68, 6 at 2.79 and 2 at 3.07 Å) and 2 Zn at 3.00 Å [cuboctahedron]"}, "lowest_mixture_of_other_formulas": [{"formula": "Au3Zn", "space_group": "Cmce", "share_of_atoms": 0.5, "formation_energy_eV_per_atom": -0.149, "structure_is_from": "the Materials Project"}, {"formula": "AuZn", "space_group": "P2_13", "share_of_atoms": 0.5, "formation_energy_eV_per_atom": -0.232, "structure_is_by_analogy": true}], "energy_above_that_mixture_meV_per_atom": 18}, "structure": {"cell": {"a": 3.623, "b": 4.229, "c": 16.896}, "sites": [["Au", "2a", 0, 0, 0], ["Au", "4i", 0, 0, 0.2426], ["Au", "4j", 0.5, 0, 0.382], ["Zn", "2c", 0.5, 0.5, 0], ["Zn", "4j", 0.5, 0, 0.1257]], "relaxed_in": "r²SCAN", "before_relaxation": {"source": "a calculated one from the Alexandria database", "space_group": "Immm", "cell": {"a": 3.751, "b": 4.248, "c": 16.852}, "sites": [["Au", "2a", 0, 0, 0], ["Au", "4i", 0, 0, 0.2446], ["Au", "4j", 0.5, 0, 0.3819], ["Zn", "2c", 0.5, 0.5, 0], ["Zn", "4j", 0.5, 0, 0.1268]]}}, "notes_on_the_results": {"notes": ["The crystal lies 19 meV per atom above another structure of this formula, one from the Materials Project in space group Ibam. That structure has a formation energy of −0.192 eV per atom and 16.2 Å³ per atom, and is listed with 64 atoms in its primitive cell. On its own mesh of k-points, that structure's gap is zero in r²SCAN.", "The AuZn in the mixture lies 10 meV per atom below a measured form, which is in space group Pm-3m (COD 1510322).", "No lower state came from starting with parallel spins."]}, "run_times": {"relaxation_and_ground_state": ["The learned potential PET-MAD, first guess at the structure, which DFT may not use (8 atoms): 13 s on 4 vCPUs (AMD EPYC).", "r²SCAN single point, 5 runs (8 atoms): from 11 s (336 k-points, light settings) to 26 s (675 k-points) on 4 vCPUs (Intel Xeon), summing to 91 s.", "r²SCAN relaxation, 4 runs (8 atoms): from 9 s (320 k-points, 13 steps) to 17 s (336 k-points, 11 steps) on 16 vCPUs, summing to 52 s.", "r²SCAN single point with band energies (8 atoms, 392 k-points, bands at 282 k-points): 13 s on 16 vCPUs (Intel Xeon).", "r²SCAN single point with density of states (8 atoms, 200 k-points, 1,600-point k-mesh for the density of states): 14 s on 16 vCPUs (Intel Xeon).", "r²SCAN+SOC single point with density of states (8 atoms, 200 k-points, 1,600-point k-mesh for the density of states): 31 s on 16 vCPUs (Intel Xeon).", "Together these used 36 vCPU-minutes."]}}